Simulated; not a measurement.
{"formula": "LiTi2O4", "space_group": "Fd-3m", "property": "relaxed structure and ground state", "method": {"name": "r²SCAN+D4", "program": "dft", "in_general": "The crystal is relaxed with density functional theory in a plane-wave PAW code, using r²SCAN+D4, with spin. That is r²SCAN, a meta-GGA functional, with the D4 correction for dispersion forces. DFT starts from a learned potential's guess (PET-MAD or PET-OMat) where that lies near the starting structure, and from the starting structure too where the guess goes far. A few collinear magnetic orders are tried wherever a moment survives, and the relaxation keeps the starting symmetry unless such an order lowers it. All this is at 0 K, for perfectly ordered crystals, without zero-point energy, spin–orbit coupling or a Hubbard U. D4 adds an attraction between pairs of atoms, whose strength goes by their elements, their numbers of neighbours and their estimated charges, and a term for triples. For many elements the pairs' strength can change abruptly with the number of neighbours, which put steps of up to 40 meV per atom in the energies of their measured crystals as we scaled the cells. Such steps turned up with Be, Na, Mg, K, Ca, Cr, Mn, Fe, Co, Ni, Rb, Sr, Tc, Ru, Pd, In, Sn, Cs, Ba, Eu, Re, Os, Tl and Pb, though seldom with some of them. Smaller ones, of up to about 7 meV per atom, also turned up with some of the other elements, most often Mo and W.", "caveats": ["The ground state's runs didn't search the filling of the open d or f shell, so a state of lower energy, perhaps with a gap, may have been missed."]}, "structure": {"origin_choice": 2, "cell": {"a": 8.366}, "sites": [["Li", "8a", 0.125, 0.125, 0.125], ["Ti", "16d", 0.5, 0.5, 0.5], ["O", "32e", 0.2622, 0.2622, 0.2622]], "relaxed_in": "r²SCAN+D4", "starting_structure": "a measured one from the Crystallography Open Database", "before_relaxation": {"space_group": "Fd-3m", "origin_choice": 2, "cell": {"a": 8.391}, "sites": [["Li", "8a", 0.125, 0.125, 0.125], ["Ti", "16d", 0.5, 0.5, 0.5], ["O", "32e", 0.265, 0.265, 0.265]]}}, "values": {"volume_Å3_per_atom": 10.46, "density_g_per_cm3": 3.78, "formation_energy_eV_per_atom": -3.148, "band_gap_eV": 0.0, "magnetic_order": "ferromagnetic", "net_spin_moment_μB_per_formula_unit": 0.58, "largest_atomic_spin_moment_μB": 0.2}, "measured": ["Measured at an unlisted temperature: a = 8.391 Å (Deschanvres et al., Materials Research Bulletin, 1971; COD 1001100). The relaxed volume is 0.9% smaller. In the measured cell, the relaxed fractional coordinates put every atom within 0.05 Å of its measured place."], "notes_on_the_results": {"notes": ["Relaxed LiTi₂O₄: space group Fd-3m, 14 atoms in the primitive cell, 10.46 Å³ per atom, 3.78 g/cm³", "Neighbours: Li has 4 O at 1.99 Å [LiO₄ tetrahedron]. Ti has 6 O at 1.99 Å [TiO₆ octahedron, angles 84 to 96°]. O has 1 Li at 1.99 Å and 3 Ti at 1.99 Å. The shortest Ti–Ti distance is 2.96 Å, Li–Ti 3.47 Å and Li–Li 3.62 Å.", "Formation energy: −3.148 eV per atom, from bcc Li (space group Im-3m), ω-Ti (space group P6/mmm; r²SCAN+D4 puts this form 18 meV per atom lower than hcp Ti) and O₂ molecules.", "Magnetism: undecided, since the lowest states are too close to rank with confidence. One has no moments, and the results here are for another, which is ferromagnetic, with a net moment of 0.58 μB per formula unit (μ₀M = 0.092 T). The moments within atomic spheres, whose radii are about 0.4 of each atom's shortest bond and so grow with it, are Ti 0.20 μB.", "This is the lowest state found from six collinear starts. On the structure relaxed from parallel spins, rougher runs with fewer k-points give the states these energies in meV per Ti: parallel, 0; parallel (0.1 μB on Ti), +0.3; no moments, +0.9. With the full k-points, and relaxed only where that promised a gain, the best other state lies 3.6 meV per Ti higher.", "Band gap (r²SCAN+D4): none, so it is a metal. Its electrons could fill whole bands, but these overlap the next by at least 0.82 eV. The density of states at the Fermi level, averaged over about 0.1 eV, is 0.28 per eV per atom. Its spin polarisation is 23%, in favour of the majority spin."]}, "run_times": {"this_calculation": ["r²SCAN+D4 single point, 10 runs: from 3 s (14 atoms, 5×5×5 k-mesh, light settings) to 12 s (28 atoms, 64 k-points, spin-polarised, light settings) on 4 vCPUs (AMD EPYC), summing to 72 s.", "r²SCAN+D4 relaxation (14 atoms, 7×7×7 k-mesh, spin-polarised, 5 steps): 5 s on 16 vCPUs (AMD EPYC).", "r²SCAN+D4 single point with band energies (14 atoms, 9×9×9 k-mesh, bands at 68 k-points, spin-polarised): 7 s on 16 vCPUs (AMD EPYC).", "Together these used 8.0 vCPU-minutes."]}}